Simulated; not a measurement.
{"material": "amorphous SiO₂/largely crystalline HfO₂ with an oxide layer of Te", "family": "dipole layers between amorphous silica and largely crystalline hafnia", "design": {"dopant": "Te", "codopant": null, "share": 50}, "added_cations_1e14_per_cm2": {"Te": 7.26}, "method": "Learned potentials made this structure. NEP89 quenched the two films, and PET-MAD relaxed them, and then, with every mass set to 25 u, melted the middle of the stack at 5000 K, held it at 3200 K for 4.5 ps, cooled it to 1400 K in 9 ps and then to 100 K, and relaxed it. r²SCAN at 500 eV (PAW, Γ point, dipole correction) then relaxed it for up to 12 steps, towards 0.12 eV/Å. Atoms tagged 0 stayed where the potentials put them, and those tagged 2 moved as one body. The undoped stacks' and crystalline oxides' values were calculated beforehand in the DFT code, with the same PAW files. A threshold shift is the vacuum step of a blank, which is the same stack with a layer of HfO₂, less this stack's.", "check_against_measurements": "This method missed its check: for six elements, differences between mean shifts were 0.32 V off, where 0.25 was allowed and predicting no change gives 0.44. That supports a large change's direction, and not its size. The other quantities are unchecked. No measured shift was compared for Te.", "limits": "There is no silicon channel, gate metal or fixed charge, and the layer was put at the interface by hand. The potentials have no explicit long-range electrostatics. PET-MAD's energies favour large dipoles more than r²SCAN's do, so it probably exaggerates differences between layers. The slab's free faces can set its gap. The melt's height is fixed by an assumed volume for each oxide, which the added thickness mostly repeats.", "note": "This is one small glass. Its step scatters from glass to glass by 0.6 to 1.2 V, depending on the layer, so only the mean of many is a prediction. A state's shares are as the DFT code divides it among the atoms, and another division would give other shares.", "zero_of_the_shifts": "The blank only adds HfO₂ to HfO₂, which should shift nothing, yet its vacuum step lies 0.26 ± 0.05 V from that of the stack with no layer, for an unknown cause. So the zero of these shifts is unsure by about that much, and those from the blank were mostly more negative than the measured ones.", "threshold_shift_of_all_cells_V": {"mean": -0.907, "standard_error": 0.072, "cells": 128, "mean_from_the_stack_with_no_layer": -0.642}, "r2SCAN": {"vacuum_step_hafnia_less_silica_eV": -1.065, "slab_gap_eV": 3.363, "highest_filled_state_shares": {"Si": 0.03, "O": 0.75, "Hf": 0.0, "Te": 0.21}, "lowest_empty_state_shares": {"Si": 0.02, "O": 0.46, "Hf": 0.02, "Te": 0.5}, "threshold_shift_V": 0.214, "largest_force_left_eV_per_angstrom": 0.267, "dopants": {"Te": {"effective_coordination_number": 3.27, "oxygen_bond_angstrom": 1.932, "share_of_its_oxygens_on_Si": 0.39, "share_of_its_oxygens_on_Hf": 0.35}}, "Si_O_Si_bridges": 43, "oxygens_on_one_Si": 10, "O_O_bonds": 0}, "structure_from_the_learned_potentials": {"cell_angstrom": [10.5, 10.5, 30.0], "elements": "Si O Si O O O O O O Si O O O O Si Si O Si O Si O O O O Si O Si Si O O Si O O Si Si Si O O O Si O Si O O O Si Si Si Si O O O O O O O O O O O Si Si O O Si O O Si O O O O O O O Hf Hf O O Hf O O O Hf O O Hf O Hf O O Hf O Hf O O Hf Hf O O Hf O O Hf O O O O Hf Hf Hf O O O O O Hf O Hf O O O O O O O O Hf Hf O O O Hf Hf Hf O O O O O O Hf Hf O O O O O O O Te Te O O O O O Te O O Te Te O O Te Te O Te", "tags": "000101000011010100011110011110011111011001010010000110010001110111100011112121111121212121212111112212112121222211122122222112111221221212221222111111111111111111111111", "positions_angstrom": [[9.522, 5.212, 6.377], [1.116, 10.161, 7.587], [8.882, 2.516, 6.37], [2.736, 6.478, 11.874], [2.77, 6.05, 5.544], [8.478, 2.654, 12.598], [8.828, 3.955, 5.593], [6.67, 3.954, 8.943], [2.35, 8.626, 5.662], [1.227, 9.735, 5.998], [0.24, 5.676, 11.692], [8.342, 5.25, 12.518], [7.623, 1.512, 6.103], [4.52, 8.357, 9.943], [9.323, 7.994, 6.317], [3.418, 4.556, 9.096], [2.025, 3.406, 5.282], [4.542, 7.228, 8.828], [2.175, 1.933, 7.333], [3.183, 10.399, 10.913], [8.409, 1.051, 10.45], [0.826, 1.678, 9.665], [2.5, 1.172, 11.651], [5.944, 7.46, 8.009], [6.15, 8.318, 6.629], [4.777, 10.461, 11.223], [9.198, 5.532, 11.172], [10.002, 7.804, 9.44], [2.842, 0.125, 9.349], [8.635, 5.38, 7.744], [1.447, 2.0, 5.875], [6.996, 9.299, 10.288], [6.1, 2.278, 10.906], [7.201, 0.439, 14.204], [8.499, 3.968, 13.543], [1.035, 1.748, 11.301], [1.71, 0.561, 5.155], [4.172, 3.163, 9.457], [6.302, 9.774, 14.795], [3.375, 7.465, 6.113], [9.518, 6.581, 5.534], [8.799, 1.189, 12.014], [7.717, 8.217, 6.209], [4.464, 5.745, 9.418], [3.365, 7.484, 7.738], [2.111, 4.739, 6.258], [1.538, 6.134, 10.831], [8.258, 4.146, 8.72], [6.875, 0.624, 7.269], [3.033, 4.495, 7.554], [9.944, 7.774, 7.823], [7.96, 0.054, 12.806], [1.038, 3.241, 11.93], [5.924, 9.937, 6.721], [8.842, 2.826, 7.968], [9.627, 9.306, 9.897], [4.935, 7.755, 5.658], [0.576, 4.932, 6.757], [10.242, 9.147, 5.628], [1.008, 7.348, 9.886], [8.252, 10.137, 9.696], [5.741, 2.695, 9.37], [5.98, 1.523, 8.261], [8.94, 6.86, 10.272], [5.581, 9.019, 11.008], [9.003, 4.291, 10.146], [7.164, 7.558, 16.449], [1.67, 0.915, 8.485], [10.326, 1.927, 5.998], [8.086, 10.448, 8.114], [2.083, 4.884, 9.948], [4.077, 4.06, 15.136], [4.93, 1.147, 21.198], [5.466, 2.108, 16.64], [1.456, 4.691, 24.841], [8.643, 10.472, 19.439], [8.462, 6.136, 23.311], [1.505, 1.114, 21.186], [6.626, 6.293, 19.088], [10.095, 7.486, 20.524], [10.229, 1.434, 19.155], [1.453, 3.632, 20.556], [6.704, 2.3, 22.835], [10.197, 2.666, 20.771], [1.45, 2.248, 24.778], [1.605, 7.802, 14.082], [3.205, 3.543, 24.417], [3.619, 6.466, 18.986], [6.706, 3.55, 24.421], [7.994, 8.686, 19.944], [4.959, 9.942, 24.837], [3.111, 2.566, 20.752], [10.203, 7.543, 22.82], [3.315, 7.505, 20.597], [8.499, 1.063, 21.198], [4.973, 6.245, 21.167], [4.803, 10.371, 19.506], [1.44, 0.129, 19.335], [6.709, 10.27, 23.024], [8.462, 9.948, 24.835], [6.752, 2.449, 20.635], [3.209, 5.014, 23.025], [10.469, 9.418, 20.059], [6.694, 7.448, 20.777], [10.206, 10.269, 23.014], [4.846, 3.656, 20.638], [3.204, 2.293, 22.829], [6.082, 4.859, 16.764], [4.96, 0.885, 23.315], [10.209, 8.797, 24.403], [1.457, 0.882, 23.303], [10.198, 2.297, 22.824], [9.779, 6.956, 18.659], [2.865, 9.262, 19.708], [8.474, 6.456, 21.242], [8.458, 2.255, 24.787], [4.96, 6.132, 23.314], [1.762, 2.486, 14.661], [3.211, 8.795, 24.407], [6.72, 7.548, 22.829], [3.213, 7.542, 22.825], [3.211, 10.266, 23.017], [4.953, 4.694, 24.845], [6.177, 1.684, 13.798], [8.38, 0.978, 15.181], [1.459, 7.5, 24.773], [1.432, 6.788, 21.047], [8.114, 6.462, 17.77], [5.474, 8.595, 16.115], [8.469, 7.504, 24.786], [6.708, 5.021, 23.032], [3.368, 9.374, 15.457], [8.457, 0.889, 23.309], [1.458, 6.128, 23.307], [4.972, 5.042, 19.165], [4.952, 2.25, 24.791], [8.455, 3.548, 20.658], [4.964, 7.501, 24.784], [8.458, 4.698, 24.842], [10.208, 5.015, 23.021], [6.523, 3.5, 18.803], [6.714, 8.798, 24.413], [10.205, 3.544, 24.413], [1.46, 9.942, 24.828], [1.276, 10.344, 17.311], [8.977, 10.169, 17.449], [9.978, 4.039, 14.259], [4.53, 6.824, 15.599], [5.19, 9.468, 17.804], [5.384, 4.24, 12.748], [3.303, 7.912, 13.049], [10.058, 0.67, 16.277], [5.152, 8.787, 20.682], [7.44, 3.99, 14.755], [3.236, 1.294, 19.128], [10.395, 0.917, 12.076], [5.449, 8.138, 12.316], [7.288, 3.278, 17.027], [6.739, 0.826, 19.329], [2.554, 9.13, 11.747], [1.312, 3.969, 13.709], [1.67, 8.684, 15.886], [8.644, 4.633, 17.308], [0.224, 9.791, 15.078], [5.014, 2.461, 12.505], [3.711, 2.722, 16.584], [3.684, 3.908, 18.032], [5.566, 5.327, 14.895]]}, "structure_after_r2SCAN": {"cell_angstrom": [10.5, 10.5, 30.0], "elements": "Si O Si O O O O O O Si O O O O Si Si O Si O Si O O O O Si O Si Si O O Si O O Si Si Si O O O Si O Si O O O Si Si Si Si O O O O O O O O O O O Si Si O O Si O O Si O O O O O O O Hf Hf O O Hf O O O Hf O O Hf O Hf O O Hf O Hf O O Hf Hf O O Hf O O Hf O O O O Hf Hf Hf O O O O O Hf O Hf O O O O O O O O Hf Hf O O O Hf Hf Hf O O O O O O Hf Hf O O O O O O O Te Te O O O O O Te O O Te Te O O Te Te O Te", "tags": "000101000011010100011110011110011111011001010010000110010001110111100011112121111121212121212111112212112121222211122122222112111221221212221222111111111111111111111111", "positions_angstrom": [[9.522, 5.212, 6.377], [1.116, 10.161, 7.587], [8.882, 2.516, 6.37], [2.713, 6.503, 11.814], [2.77, 6.05, 5.544], [8.517, 2.819, 12.56], [8.828, 3.955, 5.593], [6.67, 3.954, 8.943], [2.35, 8.626, 5.662], [1.227, 9.735, 5.998], [0.225, 5.705, 11.655], [8.311, 5.385, 12.48], [7.623, 1.512, 6.103], [4.568, 8.332, 9.967], [9.323, 7.994, 6.317], [3.413, 4.55, 9.096], [2.025, 3.406, 5.282], [4.542, 7.228, 8.828], [2.175, 1.933, 7.333], [3.191, 10.421, 10.891], [8.403, 1.139, 10.411], [0.841, 1.711, 9.648], [2.496, 1.183, 11.63], [5.944, 7.46, 8.009], [6.15, 8.318, 6.629], [4.793, 10.523, 11.118], [9.183, 5.601, 11.139], [10.008, 7.858, 9.432], [2.836, 0.116, 9.33], [8.635, 5.38, 7.744], [1.447, 2.0, 5.875], [7.029, 9.35, 10.301], [6.091, 2.385, 10.952], [7.304, 0.683, 14.216], [8.522, 4.133, 13.525], [1.051, 1.807, 11.282], [1.71, 0.561, 5.155], [4.165, 3.152, 9.439], [6.384, 10.039, 14.794], [3.375, 7.465, 6.113], [9.518, 6.581, 5.534], [8.798, 1.345, 11.971], [7.717, 8.217, 6.209], [4.456, 5.744, 9.412], [3.365, 7.484, 7.738], [2.111, 4.739, 6.258], [1.518, 6.145, 10.785], [8.258, 4.146, 8.72], [6.875, 0.624, 7.269], [3.033, 4.495, 7.554], [9.944, 7.774, 7.823], [7.957, 0.239, 12.79], [1.094, 3.298, 11.911], [5.924, 9.937, 6.721], [8.842, 2.826, 7.968], [9.66, 9.37, 9.889], [4.935, 7.755, 5.658], [0.576, 4.932, 6.757], [10.242, 9.147, 5.628], [1.008, 7.377, 9.855], [8.276, 10.194, 9.702], [5.739, 2.7, 9.385], [5.98, 1.523, 8.261], [8.93, 6.926, 10.241], [5.604, 9.082, 10.999], [8.994, 4.337, 10.141], [7.259, 7.842, 16.407], [1.67, 0.915, 8.485], [10.326, 1.927, 5.998], [8.086, 10.448, 8.114], [2.062, 4.888, 9.915], [3.787, 4.31, 15.56], [5.21, 1.348, 21.071], [5.496, 2.33, 16.699], [1.794, 4.91, 24.723], [8.885, 10.616, 19.294], [8.799, 6.355, 23.193], [1.819, 1.306, 21.043], [6.933, 6.449, 19.022], [10.518, 7.6, 20.388], [10.49, 1.569, 19.023], [1.728, 3.816, 20.48], [7.042, 2.519, 22.717], [10.51, 2.812, 20.652], [1.787, 2.466, 24.66], [1.646, 7.966, 14.016], [3.542, 3.762, 24.3], [3.953, 6.657, 18.897], [7.044, 3.769, 24.304], [8.141, 8.749, 19.38], [5.297, 10.16, 24.72], [3.432, 2.802, 20.577], [10.54, 7.762, 22.702], [3.652, 7.699, 20.496], [8.803, 1.202, 21.073], [5.328, 6.449, 21.057], [5.081, 10.569, 19.415], [1.683, 0.264, 19.246], [7.047, 10.489, 22.906], [8.799, 10.167, 24.718], [7.063, 2.642, 20.543], [3.547, 5.233, 22.908], [10.672, 9.571, 19.991], [7.01, 7.661, 20.645], [10.543, 10.488, 22.896], [5.215, 3.852, 20.687], [3.541, 2.512, 22.712], [6.029, 5.023, 16.803], [5.297, 1.103, 23.198], [10.546, 9.016, 24.286], [1.794, 1.1, 23.185], [10.535, 2.516, 22.706], [10.221, 7.154, 18.515], [3.11, 9.425, 19.652], [8.823, 6.756, 21.104], [8.795, 2.474, 24.669], [5.297, 6.351, 23.196], [1.665, 2.427, 14.59], [3.548, 9.014, 24.29], [7.057, 7.767, 22.711], [3.55, 7.76, 22.707], [3.548, 10.485, 22.899], [5.291, 4.912, 24.728], [6.301, 1.954, 13.845], [8.548, 1.212, 15.12], [1.796, 7.719, 24.655], [1.805, 6.908, 20.964], [8.375, 7.0, 17.769], [5.556, 8.804, 16.03], [8.806, 7.723, 24.668], [7.046, 5.24, 22.914], [3.467, 9.523, 15.288], [8.794, 1.107, 23.191], [1.796, 6.346, 23.189], [5.29, 5.223, 19.184], [5.289, 2.469, 24.673], [8.782, 3.714, 20.57], [5.302, 7.72, 24.666], [8.796, 4.917, 24.724], [10.545, 5.233, 22.904], [6.818, 3.725, 18.754], [7.052, 9.017, 24.296], [10.542, 3.763, 24.296], [1.797, 10.16, 24.71], [1.494, 10.531, 17.202], [9.216, 10.334, 17.314], [10.016, 4.182, 14.211], [4.53, 7.017, 15.686], [5.301, 9.699, 17.686], [4.888, 4.188, 12.836], [3.331, 7.886, 12.999], [10.251, 0.902, 16.171], [5.462, 8.98, 20.56], [7.477, 4.25, 14.742], [3.489, 1.427, 18.98], [10.381, 1.018, 12.047], [5.46, 8.307, 12.376], [7.477, 3.669, 16.917], [7.012, 0.998, 19.23], [2.625, 9.148, 11.745], [1.347, 3.967, 13.712], [1.78, 8.879, 15.786], [8.67, 5.125, 17.165], [0.371, 10.01, 14.987], [4.975, 2.391, 12.552], [3.739, 2.81, 16.902], [3.828, 3.919, 18.444], [5.286, 5.421, 15.04]]}, "run_times": ["melt and quench of 2 cells with the learned potential PET-MAD, 64 runs (168 atoms): 2,813 to 6,024 s each on 4 vCPUs (AMD EPYC, Intel Xeon).", "r²SCAN relaxation, 128 runs (168 atoms): 122 to 810 s each on 16 vCPUs (AMD EPYC, Intel Xeon).", "HSE06 single point, 4 runs (168 atoms): 427 to 714 s each on 16 vCPUs (AMD EPYC, Intel Xeon)."]}